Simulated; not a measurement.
{"formula": "FeGaF5", "space_group": "C2/m", "property": "effective masses", "method": {"name": "r²SCAN+U without spin–orbit coupling or phonons, as the bare bands' conductivity masses, averaged over each edge's carriers at 300 K", "program": "The DFT code and BoltzTraP2 26.3.1"}, "notes": ["A carrier's mass is the harmonic mean over directions.", "The distance to the next band is the least at one k-point, among the states within 0.1 eV of the edge.", "The masses are averaged over magnetic domains.", "The moments are held in their order, which a real crystal may have lost at 300 K. Another order, even of nearly the same energy, can halve or double a heavy mass.", "Values are capped at 50 mₑ. A heavier mass is only rough, and the interpolation's noise can make it far too light.", "These masses can depend strongly on the U, and with the same U two codes differed by a quarter in one of our tests. Real carriers in such a crystal may hop as small polarons, which are left out.", "The remaining notes are on the crystal's structure and ground state.", "In our tests on five chlorides and bromides, the gap in r²SCAN with a U was up to 1.5 eV too narrow. We have tested no fluoride, whose gap may be several eV too narrow.", "r²SCAN+U can choose the wrong magnetic order, or give one to a crystal that really has none.", "With a U, an order of the d orbitals can distort a crystal far more than it really does."], "caution": "Some of these results are doubtful; see the notes after them.", "structure": {"cell": {"a": 9.65, "b": 3.709, "c": 6.259, "beta": 128.48}, "sites": [["Fe", "2a", 0, 0, 0], ["Ga", "2d", 0, 0.5, 0.5], ["F", "2c", 0, 0, 0.5], ["F", "4i", 0.2525, 0, 0.2934], ["F", "4i", 0.4752, 0, 0.1754]], "relaxed_in": "r²SCAN+U (U = 2.5 eV on Fe)", "starting_structure": "a calculated one from the Alexandria database"}, "values": {"electron_mass_mₑ": 0.52, "electron_masses_by_direction_mₑ": {"along b": 0.48, "at 3° from c": 0.51, "at 3° from the normal to the bc plane": 0.58}, "electron_density_of_states_mass_mₑ": 0.51, "effective_density_of_conduction_states_at_300_K_per_cm3": 9.3e+18, "distance_to_the_next_conduction_band_of_its_spin_eV": 0.66, "hole_mass_mₑ": "over 50", "hole_masses_by_direction_mₑ": {"along b": "over 50", "at 8° from a": "over 50", "at 8° from the normal to the ab plane": "over 50"}, "hole_density_of_states_mass_mₑ": 40, "effective_density_of_valence_states_at_300_K_per_cm3": 6.3e+21, "distance_to_the_next_valence_band_of_its_spin_eV": 1.7}, "ground_state": {"method": "r²SCAN+U", "program": "dft", "energy_above_hull_meV_per_atom": 27, "magnetic_order": "antiferromagnetic"}, "notes_on_the_results": {"notes": ["Holes: 330 mₑ along b, 840 at 8° from a and 1800 at 8° from the normal to the ab plane, with a harmonic mean of 630. Their density-of-states mass, with all bands and valleys, is 39.8 mₑ. At the edge's own wavevector, the next band of its spin lies 1.74 eV lower. Among the states within 0.1 eV of the edge, that vertical distance falls to about 1.70 eV.", "The magnetic cell is twice as large as the crystal's primitive cell. That folds the bands, so the next band can be the same one, brought from another wavevector.", "The remaining notes are on the crystal's structure and ground state.", "The crystal's relaxation began in space group C2/c with 14 atoms in the primitive cell, and ended within 0.03 Å of the higher symmetry of space group C2/m."], "on_the_method": {"known_error": "We have no test on magnets or on bands as narrow as its holes', whose masses depend strongly on the functional and the U, and whose real carriers often hop as small polarons."}}, "run_times": {"this_property": ["r²SCAN+U single point with band energies, 5 runs (14 atoms, 245 k-points, spin-polarised): from 21 s (bands at 124 k-points) to 29 s (bands at 320 k-points) on 16 vCPUs (AMD EPYC), summing to 2.0 min.", "BoltzTraP2, band interpolation and Boltzmann transport (14 atoms, 4 bands, 531 irreducible k-points): 9 s on 4 vCPUs (AMD EPYC).", "Together these used 33 vCPU-minutes."]}}